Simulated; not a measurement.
{"formula": "TlFe2Se2", "space_group": "Cmcm", "property": "band gap", "method": {"name": "HSE06, without phonons or spin–orbit coupling", "program": "dft", "known_error": "In our tests on 44 magnetic insulators of 3d metals, HSE06 missed the measured gap, mostly an edge of absorption, by 0.7 eV on average, and was usually too wide."}, "notes": ["Whether the gap is direct is judged in the zone of the magnetic cell, which is twice as large as the crystal's primitive cell and folds its bands.", "Spin–orbit coupling, which is left out, may narrow this gap.", "In our tests on 202 insulators with thallium, it took 0.15 eV off the gap in the median, and up to 1.0.", "HSE06 can open a false gap in a magnetic chalcogenide, pnictide or intermetallic compound of V, Cr, Fe, Co or Ni that is really a metal, or make a real gap far too wide: in one of our tests three times the measured one.", "HSE06 with spin–orbit coupling isn't set up here for magnets.", "The remaining notes are on the crystal's structure and ground state.", "The ground state's band edges weren't searched for again with spin–orbit coupling, so its gap with that may be too wide. The ground state's two gaps alone don't show whether spin–orbit coupling has inverted the bands.", "In square sheets of Fe in tetrahedra, r²SCAN gives moments that are too large, and often a gap. Real crystals with such sheets are mostly metals, with smaller moments or, as in FeSe and LiFeAs, no magnetic order.", "r²SCAN can choose the wrong magnetic order, or give one to a crystal that really has none.", "r²SCAN puts the magnetic metals Cr, Fe and Co too low in energy beside many of their compounds, so this crystal's energy above the hull may be too high."], "caution": "The crystal's structure or ground state is in some doubt; see the notes after the results.", "structure": {"cell": {"a": 5.534, "b": 14.499, "c": 5.436}, "sites": [["Tl", "4c", 0, 0.2464, 0.25], ["Fe", "8e", 0.2264, 0, 0], ["Se", "4c", 0, 0.5989, 0.25], ["Se", "4c", 0, 0.8839, 0.25]], "relaxed_in": "r²SCAN", "starting_structure": "a calculated one from the Materials Project"}, "values": {"band_gap_eV": 1.01, "gap_type": "indirect", "least_direct_gap_eV": 1.04, "band_gap_with_spin_orbit_eV": null}, "ground_state": {"method": "r²SCAN", "program": "dft", "energy_above_hull_meV_per_atom": 26, "band_gap_eV": 0.22, "band_gap_with_spin_orbit_eV": 0.2, "magnetic_order": "antiferromagnetic", "kind_of_order_is_decided_in_this_method": false}, "notes_on_the_results": {"notes": ["The remaining notes are on the crystal's structure and ground state.", "The crystal's relaxation began in space group I4/mmm with 5 atoms in the primitive cell, and didn't keep that symmetry.", "The magnetic order is undecided, since the states that were compared may fill their orbitals differently."]}, "run_times": {"this_property": ["HSE06 single point with band energies (20 atoms, 18 k-points, bands at 10 k-points, spin-polarised): 2.3 min on 16 vCPUs (AMD EPYC)."]}}